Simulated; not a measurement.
{"formula": "VPdPt2", "space_group": "I4/mmm", "property": "plasma frequency and Fermi velocity", "method": {"name": "r²SCAN", "program": "The DFT code and BoltzTraP2 26.3.1", "known_error": "In our tests on 28 metals, its plasma frequencies missed the measured ones by 13% in the median and were mostly too high, most of all in the magnets Fe and FeSn, at 1.7 and 2.6 times the measured."}, "notes": ["BoltzTraP2 interpolated the bands from 701 irreducible k-points. The sums over the Fermi surface are at 300 K, without spin–orbit coupling. The plasma frequency is Drude's, unscreened. All electrons are taken to have one mean free path λ, which isn't calculated. Correlations that make electrons heavier are left out.", "These are the figures of the magnetic order that is given, and can change much with that order.", "The remaining notes are on the crystal's structure and ground state.", "r²SCAN can give a metal moments that are too large, or that the real one lacks, and can choose the wrong order."], "values": {"plasma_frequency_eV": 4.61, "rms_fermi_velocity_1e5_m_per_s": 4.27, "resistivity_times_mean_free_path_1e-16_ohm_m2": 10.5, "lowest_plasma_frequency_eV": 3.41, "highest_plasma_frequency_eV": 5.1, "resistivity_times_mean_free_path_along_best_axis_1e-16_ohm_m2": 8.49, "resistivity_times_mean_free_path_along_worst_axis_1e-16_ohm_m2": 19.5}, "structure": {"cell": {"a": 3.865, "c": 7.817}, "sites": [["V", "2a", 0, 0, 0], ["Pd", "2b", 0, 0, 0.5], ["Pt", "4d", 0, 0.5, 0.25]], "relaxed_in": "r²SCAN", "starting_structure": "a calculated one from the Open Quantum Materials Database"}, "ground_state": {"method": "r²SCAN", "program": "dft", "energy_above_hull_meV_per_atom": 0, "magnetic_order": "antiferromagnetic"}, "notes_on_the_results": {"notes": ["The plasma frequency is 5.10 eV in the ab plane and 3.41 along c, with a root mean square of 4.61. On their own k-mesh, these sums have 0.65 states per eV and atom at the Fermi level.", "The resistivity times λ is 8.49 × 10⁻¹⁶ Ω m² in the ab plane and 19.5 along c, with a harmonic mean of 10.5."]}, "run_times": {"this_property": ["r²SCAN single point with band energies, 6 runs (8 atoms, 810 k-points, spin-polarised): from 17 s (bands at 108 k-points) to 26 s (bands at 320 k-points) on 16 vCPUs (AMD EPYC), summing to 2.3 min.", "BoltzTraP2, band interpolation and Boltzmann transport, 3 runs (8 atoms, 14 bands): from 8 s (108 irreducible k-points) to 16 s (701 irreducible k-points) on 4 vCPUs (AMD EPYC), summing to 34 s.", "Together these used 39 vCPU-minutes."]}}